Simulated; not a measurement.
{"formula": "Ag2CdSiO4", "space_group": "I-4", "property": "Bader charges", "method": {"name": "r²SCAN, with Bader's analysis of the density", "program": "our DFT code", "known_error": "In our tests on over 100 crystals, our DFT code's and VASP's mean charges of an element differed by 0.01 e in the median, and by about 0.3 e at most, in perchlorates, where our DFT code's match a calculation with all the electrons."}, "notes": ["A Bader charge is not an oxidation state: in a salt it's usually smaller, and in an alloy it also counts how the atoms share the space.", "Our own script averages the atoms' charges, and gives any maximum of the density on a bond between two like atoms of a non-metal or metalloid to those atoms.", "The remaining notes are on the crystal's structure and ground state.", "r²SCAN puts Cu's and Ag's filled d levels too high, so such a compound's gap is typically 0.8 to 1.5 eV too narrow, and can close."], "structure": {"cell": {"a": 5.837, "c": 6.243}, "sites": [["Ag", "2a", 0, 0, 0], ["Ag", "2c", 0, 0.5, 0.25], ["Cd", "2b", 0, 0, 0.5], ["Si", "2d", 0, 0.5, 0.75], ["O", "8g", 0.1512, 0.3277, 0.5978]], "relaxed_in": "r²SCAN", "starting_structure": "a calculated one from the Alexandria database"}, "values": {"mean_charges_e": {"Ag": 0.65, "Cd": 1.27, "Si": 3.29, "O": -1.47}, "mean_basin_volumes_Å3": {"Ag": 17.9, "Cd": 14.9, "Si": 2.8, "O": 13.2}}, "ground_state": {"method": "r²SCAN", "program": "our DFT code", "energy_above_hull_meV_per_atom": 73, "magnetic_order": "none"}, "run_times": {"this_property": ["Our DFT code, r²SCAN single point with Bader charges (8 atoms, 7×7×7 k-mesh): 13 s on 4 vCPUs (AMD EPYC)."]}}